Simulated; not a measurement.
{"formula": "Ti2IBr3", "space_group": "Pmn2_1", "property": "magnetic ground state among collinear orders", "method": {"name": "r²SCAN+U+rVV10 (U = 1.4 eV on Ti)", "program": "dft", "known_error": "On oxides and halides with a U in our tests, it told rightly whether a magnet has a net moment or is an antiferromagnet in 158 of 184, missed measured ordered moments by 0.3 μB on average, and gave an order to 10 of 11 that really have none. Its competing phases and elements may have used any of our builds. Put on one zero, their energies agreed within 0.13 meV per atom in nine of ten, but about one magnetic run in fifty ended in another state."}, "notes": ["The moments are spins alone, and a site's is that within a sphere whose radius is about 0.4 of its atom's shortest bond.", "A label such as Ti1 counts that element's sites, in the structure's order.", "The values with spin–orbit coupling rest on a further run, with no atom moved and the spins started along c. All the others leave it out.", "In our tests on five chlorides and bromides, the gap in r²SCAN with a U was up to 1.5 eV too narrow."], "caution": "Some of these results are doubtful; see the notes after them.", "values": {"magnetic_order": "antiferromagnetic", "kind_of_order_is_decided_in_this_method": true, "net_moment_μB_per_formula_unit": 0.0, "site_moments_μB": {"Ti1": [1.62, -1.62], "Ti2": [1.61, -1.61]}, "with_spin_orbit": {"sizes_of_spin_moments_μB": {"Ti": 1.62}}, "without_it_on_the_same_k_points": {"sizes_of_spin_moments_μB": {"Ti": 1.62}}, "list_of_orders": [{"order": "spins opposed in all of the Ti1–Ti2 pairs at 3.96 Å, none of the Ti2–Ti2 pairs at 6.82 Å and all of the Ti1–Ti2 pairs at 6.83 Å", "energy_meV_per_magnetic_atom": -14.3}, {"order": "the ground state's order (spins opposed in all of the Ti1–Ti2 pairs at 3.96 Å, all of the Ti2–Ti2 pairs at 6.82 Å and none of the Ti1–Ti2 pairs at 6.83 Å)", "energy_meV_per_magnetic_atom": -14.3}, {"order": "spins opposed in half of the Ti1–Ti2 pairs at 3.96 Å, half of the Ti2–Ti2 pairs at 6.82 Å and all of the Ti1–Ti2 pairs at 6.83 Å", "energy_meV_per_magnetic_atom": -14.0}, {"order": "parallel spins", "energy_meV_per_magnetic_atom": 0}]}, "structure": {"cell": {"a": 3.987, "b": 6.848, "c": 12.922}, "sites": [["Ti", "2a", 0, -0.0855, 0], ["Ti", "2a", 0, 0.58, 0.5006], ["I", "2a", 0, 0.2527, 0.864], ["Br", "2a", 0, 0.2481, 0.3848], ["Br", "2a", 0, 0.5803, 0.1153], ["Br", "2a", 0, 0.9165, 0.614]], "relaxed_in": "r²SCAN+U+rVV10 (U = 1.4 eV on Ti)", "starting_structure": "a calculated one from the Open Quantum Materials Database"}, "ground_state": {"method": "r²SCAN+U+rVV10", "program": "dft", "energy_above_hull_meV_per_atom": 10}, "notes_on_the_results": {"notes": ["By their coarse meshes of k-points, the list's energies can be several meV off.", "The crystal's relaxation moved far from the starting structure.", "Spins are opposed in all of the Ti1–Ti2 pairs at 3.93 Å and in none of the Ti1–Ti1 pairs at 3.99 Å. The spins form alternating (100) layers, 2.0 Å apart.", "This is the lowest state found from 24 collinear starts. The list's distances and energies, per Ti, are from rougher runs with fewer k-points, on the structure relaxed from parallel spins. With the two compared states relaxed and with the full k-points, this state lies 15.8 meV per Ti below parallel spins. The list leaves out further states, from −14.0 up.", "The electrons with a U may settle in several states, and this is the lowest that a search found in this cell."]}}